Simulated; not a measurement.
{"stack_from_the_bottom_up": "IrAl(110) | 7 atomic planes of Ti-terminated TiN(111) | IrAl(110)", "subject": "The electrical resistance and the adhesion of a thin crystalline layer between two conductors, as at the floor of a via in a chip's wiring.", "series": ["Conductors on both sides of 7 atomic planes of Ti-terminated TiN(111) (what changes is the conductor, and with it the match of the lattices)", "Liners between two crystals of IrAl(110) (what changes is the liner, which is one sheet, a film of about 1 nm, or a few such films)"], "method": {"structure": "Plane-wave PAW r²SCAN in our DFT code, at 0 K, with a smooth cutoff centred on 570 eV and no spin–orbit coupling. The slab has 190 atoms and 77 Å², with vacuum beyond it and a dipole correction. Its crystals share one plane lattice, at which each bulk was relaxed along the normal. Each lead's outer planes keep that bulk's spacing, and the upper ones move as one block. The rest was relaxed with 10 k-points in the plane and 0.2 eV of Gaussian smearing, without spin.", "search": "The learned potentials PET-MAD-XS and PET-MAD proposed forms, in 450 relaxations and short anneals. Those varied each crystal's translation and twin, and the number of each lead's atoms at its face (by whole formula units), which come from or go to its bulk. 2 of 2 independent searches ended within 0.01 J/m² of PET-MAD's lowest. r²SCAN relaxed 4 forms, and the lowest that kept both leads' crystals whole is given. The faces, their terminations and orientation, and the repeat were chosen, and not searched. The interfaces were kept sharp, so mixing and reaction weren't tried.", "resistance": "Landauer transmission at zero bias between two semi-infinite perfect crystals, from plane-wave PAW DFT in our DFT code, in r²SCAN, PBEsol, LAK (the meta-GGA of Lebeda, Aschebrock and Kümmel) and PBEsol+SOC (with spin–orbit coupling), all on one structure. The junction's potential comes from a slab of 310 atoms, with about 15 Å or more of each crystal, k-points that span 38 Å or more, a Gaussian smearing of 0.1 eV and no search for lower electronic states. Each crystal's potential comes from a bulk run of its own. The plane waves fade out smoothly around 570 eV in r²SCAN, 480 eV in PBEsol, 570 eV in LAK and 480 eV in PBEsol+SOC. The conductance per area, G, is averaged over the electrons' energies at 300 K, with the atoms at rest, and is summed over 74 inequivalent k-points in r²SCAN, on a fixed mesh of 18×8. With G₁ and G₂ the perfect crystals' ballistic conductances, the specific resistance is 1/G − (1/G₁ + 1/G₂)/2, a formula that takes the arriving electrons' directions to be randomised. 1 fΩ m² is 10⁻¹⁵ Ω m².", "adhesion": "The work of adhesion parts two materials. A bare lead is left with a perfect, pure face, for which any atoms come from or go to its bulk, and a film stays on its other side. The stack has the same layers from both ends, so only its upper side was parted. Each half keeps the stack's plane lattice, and was shaken and relaxed by r²SCAN, with no search for reconstructions. The energies are single points with 22 k-points and 0.15 eV of smearing, extrapolated to none, each with a search for lower electronic states, which tries other magnetic orders in r²SCAN only. PBEsol and RPBE use r²SCAN's structures, scaled evenly to their own mean volume of the two leads."}, "checks_and_errors": {"resistance": "This method missed its lab check. On sharp joins of 27 pairs of elemental metals, the main method differed from the resistances measured in cold, mostly sputtered multilayers by a factor of 1.8 on average, with 16 too high, and several off by over threefold. A magnet counted by a quarter of the sum of its two spins' resistances. Without the 4 pairs that mix most in those samples the mean factor was 1.6. Where two pairs' measurements differ by over 75%, it ordered them rightly 83% of the time. Through a layer of h-BN it was many orders of magnitude under the one measurement, whose transferred sheet may not have been in clean contact. We found no usable measurement for a conducting liner, a residue or a compound's join. As a second code, SIESTA with TBtrans repeated 88 of our smaller junctions in PBEsol, on the same structures and by the same formula. Of those, 53 had a liner or residue, and 81 were drawn at random. It gave no result on 2 more. It hadn't finished 2 more. Our DFT code's whole resistance differed from SIESTA's by a median 1.9%, and by at most 17%.", "adhesion": "Works of adhesion missed our lab check, on 12 similar pairs, nearly all with Cu. Clean cells at 0 K differed from the measurements, most of which were made hot, by 99% of their size on average (10 too high).", "our_tests_of_these_stacks": "In 12 stacks, longer leads with refined k-points moved the resistance by under 4%, but by 9% through graphene. In eight, denser k-points moved the work by under 1%. Relaxing 4 Å more of each lead moved the work by up to 3%, and the resistance by up to 4% in six joins and by 5, 9 and 21% through three crystalline films. In 11 such stacks drawn at random, a search of twice the effort from another seed found a form over 0.01 J/m² lower once, by 0.08 J/m². The match matters more: Mo(001) | TiN(001) | Mo(001) had about three times the resistance and twice the adhesion with Mo[100] along TiN[110], atom for atom, as with their cube axes aligned, at 8:9 cells. ", "limits": "The film has no vacancies or grain boundaries, and its atoms are at rest, so it lacks a real film's own resistivity, and its resistance needn't rise with its thickness. A real liner is often amorphous, off its formula or oxidised. A small repeat has no widely spaced misfit dislocations, and fixes the crystals' orientation and strain."}, "layers_in_r²SCAN": {"lower IrAl": {"crystal": "CsCl type", "surface_cells": 6, "principal_strains_in_the_plane_percent": [0.7, 0.0], "strain_along_the_normal_percent": -0.3}, "TiN": {"crystal": "rock salt", "surface_cells": 10, "principal_strains_in_the_plane_percent": [0.0, -1.3], "height_from_its_lowest_atom_to_its_highest_A": 7.34, "mean_and_largest_distance_of_an_atom_from_its_crystal's_site_A": [0.05, 0.14], "least_angle_between_its_closest_rows_of_metal_atoms_and_those_of_the_crystal_below_deg": 19}, "upper IrAl": {"crystal": "CsCl type", "surface_cells": 6, "principal_strains_in_the_plane_percent": [0.7, 0.0], "strain_along_the_normal_percent": -0.3, "least_angle_between_its_closest_rows_of_metal_atoms_and_those_of_the_crystal_below_deg": 19}, "atoms_added_to_the_lower_and_the_upper_lead's_perfect_face": [0, 0]}, "resistance": {"by_method": {"r²SCAN": {"specific_resistance_fOhm_m2": 10.3, "conductance_per_fOhm_m2": 0.07329, "perfect_crystal's_ballistic_conductance_per_fOhm_m2": 0.303, "percent_of_channels_reflected": 75.8, "change_in_the_resistance_on_every_other_k_point_percent": -2.9}, "PBEsol": {"specific_resistance_fOhm_m2": 9.23, "conductance_per_fOhm_m2": 0.08093, "perfect_crystal's_ballistic_conductance_per_fOhm_m2": 0.32, "percent_of_channels_reflected": 74.7, "change_in_the_resistance_on_every_other_k_point_percent": -1.9}, "LAK": {"specific_resistance_fOhm_m2": 11.8, "conductance_per_fOhm_m2": 0.06477, "perfect_crystal's_ballistic_conductance_per_fOhm_m2": 0.274, "percent_of_channels_reflected": 76.4, "change_in_the_resistance_on_every_other_k_point_percent": 0.4}, "PBEsol+SOC": {"specific_resistance_fOhm_m2": 12.8, "conductance_per_fOhm_m2": 0.06214, "perfect_crystal's_ballistic_conductance_per_fOhm_m2": 0.304, "percent_of_channels_reflected": 79.6, "change_in_the_resistance_on_every_other_k_point_percent": 0.4}}, "range_across_methods_as_percent_of_their_mean": 32.3, "what_it_adds_to_a_via_of_10_by_10_nm_in_r²SCAN_ohm": 103}, "adhesion": {"TiN | upper IrAl": {"work_of_adhesion_J_m2": {"r²SCAN": 4.17, "PBEsol": 4.3, "RPBE": 3.57}, "work_functions_of_the_parted_faces_in_r²SCAN_eV": {"lower half": 4.55, "upper half": 5.11}}}, "with_copper_for_comparison": {"Cu(111) | 7 atomic planes of Ti-terminated TiN(111) | Cu(111)": {"specific_resistance_fOhm_m2": {"r²SCAN": 3.88, "PBEsol": 3.66, "LAK": 4.08}, "work_of_adhesion_J_m2": {"r²SCAN": 3.7, "PBEsol": 3.89, "RPBE": 3.01}}}, "bonds_and_charges_in_r²SCAN": {"lower IrAl | TiN": {"spacing_of_the_two_first_layers_A": 2.37, "their_ranges_of_heights_A": [0.23, 0.11], "pairs_of_the_two_materials": {"Al-N": {"shortest_A": 3.56}, "Al-Ti": {"shortest_A": 2.63, "within_3.19_A": {"per_nm2": 17.0, "mean_A": 2.88}}, "Ir-N": {"shortest_A": 3.52}, "Ir-Ti": {"shortest_A": 2.48, "within_3.43_A": {"per_nm2": 22.2, "mean_A": 2.93}}}, "atoms_at_the_interface": {"lower IrAl": {"Al": {"atoms": 6, "mean_bader_charge_e": 1.85}, "Ir": {"atoms": 6, "mean_bader_charge_e": -2.56}}, "TiN": {"Ti": {"atoms": 10, "mean_bader_charge_e": 1.41}}}}, "TiN | upper IrAl": {"spacing_of_the_two_first_layers_A": 2.37, "their_ranges_of_heights_A": [0.11, 0.22], "pairs_of_the_two_materials": {"N-Al": {"shortest_A": 3.56}, "N-Ir": {"shortest_A": 3.52}, "Ti-Al": {"shortest_A": 2.63, "within_3.19_A": {"per_nm2": 17.0, "mean_A": 2.88}}, "Ti-Ir": {"shortest_A": 2.48, "within_3.43_A": {"per_nm2": 22.2, "mean_A": 2.93}}}, "atoms_at_the_interface": {"TiN": {"Ti": {"atoms": 10, "mean_bader_charge_e": 1.41}}, "upper IrAl": {"Ir": {"atoms": 6, "mean_bader_charge_e": -2.56}, "Al": {"atoms": 6, "mean_bader_charge_e": 1.85}}}}, "the leads' deeper relaxed planes": {"lower IrAl": {"Al": {"atoms": 12, "mean_bader_charge_e": 2.31}, "Ir": {"atoms": 12, "mean_bader_charge_e": -2.32}}, "upper IrAl": {"Ir": {"atoms": 12, "mean_bader_charge_e": -2.32}, "Al": {"atoms": 12, "mean_bader_charge_e": 2.31}}}, "net_bader_charge_e_per_nm2": {"lower IrAl": -5.9, "TiN": 11.8, "upper IrAl": -5.9}}, "notes": ["r²SCAN found moments of up to 0.7 μB in the lower half, counting the slab's far faces.", "PBEsol found moments of up to 0.6 μB in the lower half, counting the slab's far faces.", "RPBE found moments of up to 0.7 μB in the lower half, counting the slab's far faces."], "structure": {"about": "The relaxed slab. Its first 24 atoms and its next 24 are perfect crystal, which the lower and the upper lead continue.", "cell_A": [[5.1845, 0.0, 0.0], [0.0, 14.7647, 0.0], [0.0, 0.0, 42.0]], "atoms_A": [["Al", 0.864, 9.843, 8.611], ["Al", 4.32, 12.304, 8.611], ["Al", 2.592, 0.0, 8.611], ["Al", 0.864, 2.461, 8.611], ["Al", 4.32, 4.922, 8.611], ["Al", 2.592, 7.382, 8.611], ["Ir", 3.456, 9.843, 8.611], ["Ir", 1.728, 12.304, 8.611], ["Ir", 0.0, 0.0, 8.611], ["Ir", 3.456, 2.461, 8.611], ["Ir", 1.728, 4.922, 8.611], ["Ir", 0.0, 7.382, 8.611], ["Al", 4.32, 8.613, 6.5], ["Al", 2.592, 11.074, 6.5], ["Al", 0.864, 13.534, 6.5], ["Al", 4.32, 1.23, 6.5], ["Al", 2.592, 3.691, 6.5], ["Al", 0.864, 6.152, 6.5], ["Ir", 1.728, 8.613, 6.5], ["Ir", 0.0, 11.074, 6.5], ["Ir", 3.456, 13.534, 6.5], ["Ir", 1.728, 1.23, 6.5], ["Ir", 0.0, 3.691, 6.5], ["Ir", 3.456, 6.152, 6.5], ["Ir", 0.878, 10.876, 33.277], ["Ir", 2.606, 8.416, 33.277], ["Ir", 4.335, 5.955, 33.277], ["Ir", 0.878, 3.494, 33.277], ["Ir", 2.606, 1.033, 33.277], ["Ir", 4.335, 13.337, 33.277], ["Al", 3.47, 10.876, 33.277], ["Al", 0.014, 8.416, 33.277], ["Al", 1.742, 5.955, 33.277], ["Al", 3.47, 3.494, 33.277], ["Al", 0.014, 1.033, 33.277], ["Al", 1.742, 13.337, 33.277], ["Ir", 4.335, 9.646, 35.388], ["Ir", 0.878, 7.185, 35.388], ["Ir", 2.606, 4.724, 35.388], ["Ir", 4.335, 2.264, 35.388], ["Ir", 0.878, 14.568, 35.388], ["Ir", 2.606, 12.107, 35.388], ["Al", 1.742, 9.646, 35.388], ["Al", 3.47, 7.185, 35.388], ["Al", 0.014, 4.724, 35.388], ["Al", 1.742, 2.264, 35.388], ["Al", 3.47, 14.568, 35.388], ["Al", 0.014, 12.107, 35.388], ["Al", 0.921, 13.557, 14.987], ["Al", 4.289, 1.197, 14.805], ["Al", 2.667, 3.764, 14.91], ["Al", 0.771, 6.135, 14.956], ["Al", 4.228, 8.65, 14.963], ["Al", 2.665, 10.99, 14.935], ["Ir", 3.468, 13.553, 15.031], ["Ir", 1.733, 1.28, 15.009], ["Ir", 0.079, 3.584, 14.984], ["Ir", 3.418, 6.169, 14.99], ["Ir", 1.604, 8.565, 14.955], ["Ir", 0.07, 11.149, 14.99], ["Al", 4.332, 12.312, 12.881], ["Al", 2.596, -0.005, 12.871], ["Al", 0.884, 2.446, 12.821], ["Al", 4.325, 4.927, 12.881], ["Al", 2.564, 7.377, 12.869], ["Al", 0.851, 9.855, 12.876], ["Ir", 1.754, 12.32, 12.808], ["Ir", 0.016, -0.013, 12.807], ["Ir", 3.463, 2.469, 12.791], ["Ir", 1.721, 4.919, 12.818], ["Ir", 5.148, 7.375, 12.787], ["Ir", 3.451, 9.842, 12.822], ["Al", 2.59, 11.081, 10.705], ["Al", 0.878, 13.522, 10.697], ["Al", 4.328, 1.227, 10.693], ["Al", 2.587, 3.698, 10.691], ["Al", 0.852, 6.159, 10.703], ["Al", 4.317, 8.606, 10.697], ["Ir", -0.005, 11.07, 10.735], ["Ir", 3.473, 13.539, 10.722], ["Ir", 1.735, 1.225, 10.723], ["Ir", -0.002, 3.694, 10.725], ["Ir", 3.437, 6.143, 10.72], ["Ir", 1.73, 8.621, 10.731], ["Ti", 4.727, 13.298, 17.361], ["Ti", 2.093, 11.923, 17.352], ["Ti", 4.729, 10.331, 17.31], ["Ti", 2.25, 8.919, 17.319], ["Ti", 4.807, 7.393, 17.34], ["Ti", 2.199, 5.908, 17.311], ["Ti", 4.729, 4.489, 17.276], ["Ti", 2.111, 2.936, 17.384], ["Ti", 4.821, 1.528, 17.36], ["Ti", 2.16, -0.007, 17.295], ["N", 3.871, 11.829, 18.45], ["N", 1.297, 10.362, 18.447], ["N", 3.919, 8.868, 18.521], ["N", 1.341, 7.417, 18.464], ["N", 3.888, 5.94, 18.486], ["N", 1.277, 4.454, 18.465], ["N", 3.872, 2.981, 18.447], ["N", 1.306, 1.487, 18.5], ["N", 3.892, 0.04, 18.465], ["N", 1.274, 13.332, 18.523], ["Ti", 3.011, 13.32, 19.687], ["Ti", 0.419, 11.831, 19.696], ["Ti", 3.037, 10.366, 19.694], ["Ti", 0.444, 8.887, 19.668], ["Ti", 3.036, 7.41, 19.683], ["Ti", 0.437, 5.924, 19.685], ["Ti", 3.033, 4.442, 19.683], ["Ti", 0.397, 2.982, 19.685], ["Ti", 3.009, 1.493, 19.697], ["Ti", 0.443, 0.026, 19.694], ["N", 2.152, 11.837, 20.941], ["N", 4.75, 10.362, 20.944], ["N", 2.164, 8.886, 20.947], ["N", 4.767, 7.41, 20.936], ["N", 2.162, 5.931, 20.927], ["N", 4.751, 4.458, 20.943], ["N", 2.157, 2.979, 20.944], ["N", 4.748, 1.501, 20.945], ["N", 2.153, 0.028, 20.961], ["N", 4.733, 13.313, 20.952], ["Ti", 1.279, 13.314, 22.205], ["Ti", 3.871, 11.836, 22.22], ["Ti", 1.278, 10.357, 22.194], ["Ti", 3.897, 8.892, 22.192], ["Ti", 1.305, 7.403, 22.201], ["Ti", 3.872, 5.934, 22.194], ["Ti", 1.305, 4.466, 22.192], ["Ti", 3.916, 2.977, 22.203], ["Ti", 1.282, 1.517, 22.206], ["Ti", 3.878, 0.034, 22.203], ["N", 0.397, 11.856, 23.366], ["N", 3.018, 10.362, 23.442], ["N", 0.445, 8.895, 23.439], ["N", 3.042, 7.391, 23.367], ["N", 0.422, 5.919, 23.422], ["N", 3.007, 4.472, 23.388], ["N", 0.44, 2.978, 23.44], ["N", 3.037, 1.506, 23.424], ["N", 0.427, 0.019, 23.402], ["N", 2.975, 13.307, 23.424], ["Ti", 4.696, 13.329, 24.549], ["Ti", 2.066, 11.807, 24.569], ["Ti", 4.77, 10.395, 24.579], ["Ti", 2.222, 8.8, 24.536], ["Ti", 4.775, 7.427, 24.527], ["Ti", 2.154, 5.964, 24.595], ["Ti", 4.675, 4.432, 24.527], ["Ti", 2.199, 3.025, 24.506], ["Ti", 4.77, 1.468, 24.611], ["Ti", 2.119, 0.05, 24.577], ["Ir", 0.913, 14.55, 26.897], ["Ir", 2.73, 12.151, 26.93], ["Ir", 4.264, 9.567, 26.898], ["Ir", 0.863, 7.168, 26.857], ["Ir", 2.606, 4.676, 26.882], ["Ir", 4.257, 2.372, 26.905], ["Al", 3.559, 14.585, 26.93], ["Al", 0.105, 12.069, 26.923], ["Al", 1.669, 9.73, 26.956], ["Al", 3.411, 7.161, 26.903], ["Al", 0.052, 4.756, 27.078], ["Al", 1.67, 2.189, 26.981], ["Ir", 4.37, 13.343, 29.1], ["Ir", 0.882, 10.877, 29.066], ["Ir", 2.579, 8.399, 29.081], ["Ir", 4.319, 5.967, 29.081], ["Ir", 0.872, 3.485, 29.097], ["Ir", 2.614, 1.035, 29.07], ["Al", 1.77, 13.341, 29.017], ["Al", 3.483, 10.864, 29.012], ["Al", 0.002, 8.406, 29.009], ["Al", 1.739, 5.959, 29.017], ["Al", 3.451, 3.509, 29.068], ["Al", 0.009, 1.027, 29.007], ["Ir", 2.604, 12.098, 31.157], ["Ir", 4.339, 9.65, 31.153], ["Ir", 0.861, 7.18, 31.166], ["Ir", 2.6, 4.729, 31.166], ["Ir", 4.336, 2.26, 31.163], ["Ir", 0.897, 14.576, 31.167], ["Al", 0.017, 12.114, 31.191], ["Al", 1.743, 9.638, 31.184], ["Al", 3.456, 7.196, 31.191], ["Al", 0.007, 4.727, 31.195], ["Al", 1.747, 2.256, 31.197], ["Al", 3.483, 14.56, 31.185]]}, "run_times": ["r²SCAN relaxation of a bulk crystal, in our DFT code, 2 runs (2 atoms): 4 to 9 s each on 16 vCPUs (AMD EPYC).", "r²SCAN relaxation of the bulk crystals on their common plane lattice, in our DFT code (2 atoms): 112 s on 16 vCPUs (AMD EPYC).", "search for the stack's forms with the learned potentials PET-MAD-XS and PET-MAD, 2 runs (190 atoms): 963 to 1,127 s each on 16 vCPUs (AMD EPYC, Intel Xeon).", "r²SCAN relaxation of the stack, in our DFT code, 4 runs (188 to 190 atoms): 944 to 2,059 s each on 32 vCPUs (AMD EPYC 9755, Intel Xeon).", "r²SCAN single point of a strained bulk crystal, in our DFT code (2 atoms): 53 s on 16 vCPUs (AMD EPYC).", "r²SCAN single point, in our DFT code, 3 runs (130 to 190 atoms): 115 to 332 s each on one H100.", "r²SCAN relaxation of one of the parted halves, in our DFT code, 2 runs (130 atoms): 23 to 47 s each on one H100.", "PBEsol relaxation of a bulk crystal, in our DFT code (2 atoms): 21 s on 16 vCPUs (Intel Xeon).", "PBEsol single point, in our DFT code, 2 runs (130 to 190 atoms): 36 to 49 s each on one H100.", "RPBE relaxation of a bulk crystal, in our DFT code (2 atoms): 15 s on 16 vCPUs (AMD EPYC).", "RPBE single point, in our DFT code, 2 runs (130 to 190 atoms): 37 to 59 s each on one H100.", "r²SCAN relaxation of one of the parted halves, in our DFT code (60 atoms): 184 s on 16 vCPUs (Intel Xeon).", "r²SCAN single point, in our DFT code (60 atoms): 1,320 s on 16 vCPUs (Intel Xeon).", "PBEsol single point, in our DFT code (60 atoms): 315 s on 16 vCPUs (AMD EPYC).", "RPBE single point, in our DFT code (60 atoms): 323 s on 16 vCPUs (AMD EPYC).", "r²SCAN transmission in our DFT code (310 atoms): 180 s on one H100.", "PBEsol transmission in our DFT code (310 atoms): 141 s on one H100.", "LAK transmission in our DFT code (310 atoms): 210 s on one H100.", "transmission in our DFT code, with no result as it ran out of memory: 210 s on one H100.", "PBEsol+SOC transmission in our DFT code, in which at least one calculation stopped for want of memory: 7 s on 32 vCPUs (Intel Xeon).", "PBEsol+SOC transmission in our DFT code (310 atoms): 1,245 s on one H100."]}